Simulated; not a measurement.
{"formula": "C10H11NO4", "space_group": "P-1", "property": "refractive index and optical absorption", "method": {"name": "r²SCAN+rVV10 by independent particles, moved to HSE06's gap, without excitons, local fields, phonons or spin–orbit coupling", "program": "dft", "known_error": "In our tests on three crystals of molecules or rare-gas atoms the refractive index was 6 to 9% too high, partly because their relaxed cells are denser than the measured ones."}, "notes": ["Local fields, which are strong in a molecule or a molecular ion, would lower the index most along its bonds, and can halve the birefringence, though they hardly changed a carbonate's.", "The onsets rest on HSE06's gap, which is too narrow in such crystals, and leave out excitons, which lower a real edge and so take back much of that error, or reverse it. In our two tests, that gap lay 0.3 and 0.4 eV above the measured edge of absorption.", "Coordinates of k are in the reciprocal axes of the conventional cell.", "The remaining notes are on the crystal's structure and ground state.", "In a crystal of molecules, the gap in r²SCAN+rVV10 was typically 35 to 45% narrower than by G₀W₀ in our tests."], "values": {"refractive_index_at_long_wavelengths": 1.76, "electronic_permittivity": 3.1, "refractive_index_at_589_nm": 1.82, "refractive_index_at_589_nm_by_polarisation": {"at 29° from b": 1.52, "at 33° from a": 1.84, "at 40° from c": 2.07}, "birefringence_at_long_wavelengths": 0.448, "birefringence_at_589_nm": 0.544, "abbe_number": 15, "onset_of_direct_absorption_at_1_per_μm_eV": 3.88, "onset_above_band_gap_eV": 0.19, "onset_of_direct_absorption_at_10_per_μm_eV": 3.88, "direct_absorption_at_589_nm_per_μm": 0, "efficiency_of_an_ideal_solar_cell_0.5_μm_thick_by_direct_absorption_percent": 0.1}, "structure": {"cell": {"a": 6.399, "b": 7.17, "c": 10.212, "alpha": 93.8, "beta": 100.78, "gamma": 92.6}, "sites": [["C", "2i", 0.035, 0.2426, 0.4311], ["C", "2i", 0.045, 0.3115, 0.1409], ["C", "2i", 0.0829, 0.188, 0.675], ["C", "2i", 0.1367, 0.6514, 0.7907], ["C", "2i", 0.1377, 0.6806, 0.6614], ["C", "2i", 0.2316, 0.6825, 0.4469], ["C", "2i", 0.2784, 0.122, 0.6948], ["C", "2i", 0.3157, 0.6407, 0.5882], ["C", "2i", 0.3244, 0.5761, 0.876], ["C", "2i", 0.3714, 0.07, 0.8278], ["H", "2i", 0.013, 0.7659, 0.956], ["H", "2i", -0.0051, 0.2006, 0.7561], ["H", "2i", 0.1163, 0.446, 0.1206], ["H", "2i", 0.1677, 0.2357, 0.1996], ["H", "2i", 0.2746, 0.45, 0.9197], ["H", "2i", 0.3716, 0.1067, 0.6176], ["H", "2i", 0.3661, 0.4969, 0.5906], ["H", "2i", 0.3871, 0.6782, 0.9604], ["H", "2i", 0.3828, 0.0317, 0.071], ["H", "2i", 0.4526, 0.543, 0.8232], ["H", "2i", 0.4612, 0.73, 0.6257], ["O", "2i", 0.2046, 0.1846, 0.4147], ["O", "2i", 0.2827, 0.0882, 0.9255], ["O", "2i", 0.3122, 0.6596, 0.3496], ["O", "2i", 0.4392, 0.9979, 0.1652], ["N", "2i", 0.0298, 0.7561, 0.4427]], "relaxed_in": "r²SCAN+rVV10", "starting_structure": "a measured one from the Crystallography Open Database"}, "ground_state": {"method": "r²SCAN+rVV10", "program": "dft", "energy_above_hull_meV_per_atom": 185, "magnetic_order": "none"}, "notes_on_the_results": {"notes": ["Every transition is moved up by 0.82 eV, which makes the least direct gap 3.88 eV, as in HSE06. The band gap in HSE06 is 3.69 eV, and without phonons nothing is absorbed between the two.", "The transition across r²SCAN+rVV10's least direct gap, at a point near k = (0.19, −0.17, 0.02), is allowed: its Kane energy 2|p|²/m is 1.25 eV, as a mean over polarisations.", "Some polarisation reaches 1 per μm at 3.88 eV, and at 4.26 eV all of them do, a spread of 0.38 eV. The first polarisation lies at 44° from c and the last at 44° from b, 79° apart.", "Up to 11 eV, the mean ε₂, smoothed by 0.1 eV, has 7 peaks, of which the lowest in energy and the most prominent are 3.0 at 4.0 eV, 3.1 at 4.3 eV, 2.0 at 5.4 eV and 1.3 at 8.9 eV.", "The remaining notes are on the crystal's structure and ground state.", "Its volume ends 9% smaller than in the measured structure from which it began. The calculation leaves out thermal and zero-point expansion."]}, "run_times": {"this_property": ["HSE06 single point with band energies (52 atoms, 24 k-points, bands at 6 k-points): 24 s on 32 vCPUs (AMD EPYC).", "r²SCAN+rVV10 single point with independent-particle optics (52 atoms, 40 k-points, 198 bands, k·p interpolation between the k-points): 35 s on 16 vCPUs (AMD EPYC).", "r²SCAN+rVV10 single point with independent-particle optics (52 atoms, 40 k-points, 1 k-point for the optics, 71 empty bands): 23 s on 16 vCPUs (AMD EPYC).", "Together these used 28 vCPU-minutes."]}}